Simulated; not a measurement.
{"formula": "VCoAs", "space_group": "P-62m", "property": "orbital make-up of the electronic states", "method": {"name": "r²SCAN, with Löwdin's projections of the states", "program": "our DFT code", "known_error": "In our tests on 61 crystals, our DFT code and VASP agreed within 0.05 eV on a centre and 1 point on a share nine times in ten, but another choice of orbitals often changes a share by 10 to 60% of itself, and typically moves a centre by 0.1 eV, or by 0.3 for an early metal's d and 0.7 for a metal's p."}, "notes": ["Our DFT code projects the states on free atoms' orbitals, made orthogonal by Löwdin's method, and our own script averages over energy, so counts and shares are approximate.", "A shell's centre is the mean energy of the middle 80% of its filled states, over all its element's atoms, and its marks are the means around their 10% and 90% points. Its count includes its share of the bonds, so a formally empty shell has one too.", "Energies are from the Fermi level, and states are counted down to −12 eV, or −17 for V 3d, As 4s and As 4p. A shell may have gaps between its marks, so its centre is a mean and needn't be a level. Weight in a distant band can pull a mark far out, and the centre too.", "Densities of states are of both spins, and are converged to about 5%, except beside narrow peaks and in dips. Those at the Fermi level are averaged over about 0.1 eV, so beside a steep edge they take in its tail.", "The rest of the states lies in shells that aren't named, such as most elements' outer s, or in no orbital, as between the atoms. Most metals' empty p shells aren't projected on, so their neighbours' counts and shares take in part of that weight.", "The remaining notes are on the crystal's structure and ground state.", "r²SCAN puts the magnetic metals Cr, Fe and Co too low in energy beside many of their compounds, so one that has been made can seem unstable, most of all where that element is among its competing phases.", "r²SCAN can give a metal moments that are too large, or that the real one lacks, and can choose the wrong order.", "r²SCAN's large moments on V made several metals' volumes over 5% too large in our tests."], "caution": "The crystal's structure or ground state is in some doubt; see the notes after the results.", "values": {"filled_shells": {"V 3d": {"electrons_per_atom": 4.0, "centre_eV": -2.0, "lower_mark_eV": -5.3, "upper_mark_eV": -0.4}, "Co 3d": {"electrons_per_atom": 8.0, "centre_eV": -2.06, "lower_mark_eV": -4.4, "upper_mark_eV": -0.7}, "As 4s": {"electrons_per_atom": 1.5, "centre_eV": -12.78, "lower_mark_eV": -13.6, "upper_mark_eV": -9.9}, "As 4p": {"electrons_per_atom": 3.8, "centre_eV": -5.12, "lower_mark_eV": -7.0, "upper_mark_eV": -2.7}}, "states_at_the_fermi_level_per_eV_per_atom": 0.55, "mean_states_per_eV_per_atom_in_ranges_from_the_fermi_level": {"−1.5 to 0 eV": 1.04, "−0.3 to 0 eV": 0.68, "0 to 0.3 eV": 0.37, "0 to 1.5 eV": 0.77}, "shares_at_the_fermi_level_percent": {"V 3d": 52, "Co 3d": 39, "As 4p": 6, "the rest": 3}, "states_at_the_fermi_level_per_eV_per_atom_of_its_element": {"V 3d": 0.86, "Co 3d": 0.64, "As 4s": 0.007, "As 4p": 0.092}}, "structure": {"cell": {"a": 6.016, "c": 3.726}, "sites": [["V", "3f", 0.4155, 0, 0], ["Co", "3g", 0.7545, 0, 0.5], ["As", "1a", 0, 0, 0], ["As", "2d", "1/3", "2/3", 0.5]], "relaxed_in": "r²SCAN", "starting_structure": "a calculated one from the Alexandria database"}, "ground_state": {"method": "r²SCAN", "program": "our DFT code", "energy_above_hull_meV_per_atom": 28, "magnetic_order": "antiferromagnetic"}, "notes_on_the_results": {"notes": ["Within 1.5 eV of the Fermi level the density of states, per eV and atom and averaged over about 0.1 eV, is highest (1.47) at −1.40 eV. Within 1.5 eV of the Fermi level it is lowest (0.31) at +0.25 eV.", "The remaining notes are on the crystal's structure and ground state.", "The crystal lies 28 meV per atom above another structure of this formula, one from the Materials Project in space group Pnma.", "A non-collinear magnetic order, of which none was calculated, is likely to be lower.", "In its magnetic order, a distortion strains the crystal by up to 0.3% and shifts atoms by up to 0.06 Å, which is averaged out in the structure that is given."]}, "run_times": {"this_property": ["Our DFT code, r²SCAN single point with density of states (18 atoms, 240 k-points, 1,386-point k-mesh for the density of states, spin-polarised): 9.7 min on 16 vCPUs (Intel Xeon)."]}}